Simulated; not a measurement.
{"formula": "Sr6SbP3", "space_group": "P2_1/m", "property": "Seebeck coefficient against doping and temperature", "of": {"carriers": "electrons"}, "method": {"name": "Boltzmann equation at a constant relaxation time, on r²SCAN's bands with spin–orbit coupling and without rVV10", "program": "The DFT code and BoltzTraP2 26.3.1", "known_error": "In our only tests with gaps over 1 eV in r²SCAN, on three oxides and TiCoSb, whose gaps reach 2.2 eV, it fell short of all 14 measured coefficients, typically by a third. Our checks add no k-points between the lines that a note describes, so a value can occasionally be off by several times what they show, above all where many bands cross near an edge, as in a supercell."}, "notes": ["Each mass is that of one parabolic band with as many electrons and the same conductivity or Seebeck coefficient. Those are of the electrons alone, and count the undoped crystal's own among them.", "The values without an axis are for grains of all orientations side by side. In so low a symmetry the axes are the conductivity's principal ones, which are found anew at each doping and temperature.", "While one sign of carrier conducts, the coefficient depends on how the relaxation time changes with energy, and not on its length. The second set of values has scattering in proportion to the density of states, which in doped crystals missed measurements by more, nearly always falling short, and sometimes had the wrong sign.", "The highest power factor is sought among the dopings of 10¹⁷ to 10²¹ per cm³ that give the coefficient the carriers' own sign, and leave the Fermi level within 0.5 eV of the gap.", "Doping only moves the Fermi level in the static crystal's bands, which is crude at 10²¹ per cm³. Phonon drag and polarons are left out, and whether the crystal can be so doped or so heated isn't calculated.", "The remaining notes are on the crystal's structure and ground state.", "Without spin–orbit coupling, a narrow gap in r²SCAN+rVV10 of a compound of Sb, Te, Hg or Tl can be too wide as well as too narrow."], "caution": "Some of these results are doubtful; see the notes after them.", "structure": {"cell": {"a": 12.219, "b": 4.603, "c": 12.625, "beta": 106.86}, "sites": [["Sr", "2e", 0.0344, 0.25, 0.399], ["Sr", "2e", 0.099, 0.25, 0.941], ["Sr", "2e", 0.3787, 0.25, 0.5472], ["Sr", "2e", 0.5776, 0.25, 0.9104], ["Sr", "2e", 0.7015, 0.25, 0.2364], ["Sr", "2e", 0.7786, 0.25, 0.7253], ["Sb", "2e", 0.4396, 0.25, 0.3001], ["P", "2e", 0.0498, 0.25, 0.1693], ["P", "2e", 0.335, 0.25, 0.9165], ["P", "2e", 0.817, 0.25, 0.4886]], "relaxed_in": "r²SCAN+rVV10", "starting_structure": "a guess, made by putting other elements into another crystal's structure, and relaxing or resizing it with learned potentials"}, "values": {"net_doping_per_cm3": [1e+18, 1e+19, 1e+20, 1e+21], "seebeck_coefficient_microvolt_per_K": {"300 K": [-446, -275, -176, -68], "600 K": [-652, -455, -272, -106], "900 K": [-558, -514, -321, -136]}, "seebeck_coefficient_with_scattering_by_density_of_states_microvolt_per_K": {"300 K": [-317, -133, 16, -36], "600 K": [-484, -288, -103, -14], "900 K": [-476, -371, -180, -34]}, "seebeck_coefficient_by_axis_microvolt_per_K": {"best conducting": {"300 K": [-481, -312, -207, -79], "600 K": [-679, -482, -294, -113], "900 K": [-474, -525, -331, -137]}, "second": {"300 K": [-412, -237, -136, -54], "600 K": [-614, -418, -242, -99], "900 K": [-693, -502, -309, -136]}, "third": {"300 K": [-438, -266, -161, -44], "600 K": [-630, -434, -248, -90], "900 K": [-689, -497, -303, -130]}}, "conductivity_over_relaxation_time_1e18_per_ohm_m_s": {"300 K": [0.049, 0.44, 2.8, 16], "600 K": [0.021, 0.21, 1.9, 14], "900 K": [0.017, 0.15, 1.4, 11]}, "conductivity_over_relaxation_time_by_axis_1e18_per_ohm_m_s": {"best conducting": {"300 K": [0.059, 0.54, 4.1, 30], "600 K": [0.034, 0.33, 3.2, 26], "900 K": [0.032, 0.26, 2.5, 21]}, "second": {"300 K": [0.054, 0.46, 2.4, 9.7], "600 K": [0.017, 0.16, 1.4, 8.4], "900 K": [0.011, 0.1, 0.97, 7.2]}, "third": {"300 K": [0.035, 0.31, 1.9, 7.8], "600 K": [0.013, 0.13, 1.2, 6.7], "900 K": [0.0089, 0.085, 0.81, 5.7]}}, "undoped_seebeck_coefficient_microvolt_per_K": {"600 K": 351, "900 K": 312}, "undoped_seebeck_coefficient_with_scattering_by_density_of_states_microvolt_per_K": {"600 K": -244, "900 K": 202}, "undoped_seebeck_coefficient_by_axis_microvolt_per_K": {"best conducting": {"600 K": 636, "900 K": 469}, "second": {"600 K": -1068, "900 K": -777}, "third": {"600 K": -1064, "900 K": -786}}, "undoped_conductivity_over_relaxation_time_1e18_per_ohm_m_s": {"600 K": 0.00016, "900 K": 0.011}, "undoped_conductivity_over_relaxation_time_by_axis_1e18_per_ohm_m_s": {"best conducting": {"600 K": 0.00041, "900 K": 0.029}, "second": {"600 K": 4.5e-05, "900 K": 0.0023}, "third": {"600 K": 3.7e-05, "900 K": 0.0019}}, "undoped_carriers_of_each_sign_per_cm3": {"600 K": 2600000000000000.0, "900 K": 2.1e+17}, "fermi_level_above_the_conduction_band_bottom_eV": {"300 K": [-0.06, 0.01, 0.08, 0.18], "600 K": [-0.23, -0.11, 0.01, 0.17], "900 K": [-0.43, -0.26, -0.07, 0.14]}, "conductivity_mass_in_electron_masses": {"300 K": [0.57, 0.64, 1.0, 1.8], "600 K": [1.3, 1.3, 1.5, 2.1], "900 K": [1.9, 1.9, 2.0, 2.5]}, "seebeck_mass_in_electron_masses": {"300 K": [0.69, 0.83, 1.7, 2.3], "600 K": [1.7, 1.7, 1.9, 1.9], "900 K": [1.8, 1.8, 1.9, 1.8]}, "highest_power_factor_over_relaxation_time_1e10_W_per_m_K2_s": {"300 K": 11, "600 K": 19, "900 K": 23}, "doping_at_that_power_factor_per_cm3": {"300 K": 3e+20, "600 K": 4e+20, "900 K": 5e+20}, "seebeck_coefficient_at_that_power_factor_microvolt_per_K": {"300 K": -128, "600 K": -168, "900 K": -184}, "gap_of_these_bands_eV": 1.12}, "ground_state": {"method": "r²SCAN+rVV10", "program": "dft", "energy_above_hull_meV_per_atom": 2, "magnetic_order": "none"}, "notes_on_the_results": {"notes": ["The undoped crystal's own electrons and holes change the coefficient by 10 μV/K or more up to 10¹⁸ per cm³ at 900 K, and the second set's often at heavier doping and lower temperature too. Those values hang on the gap, and on giving electrons and holes the same relaxation time. r²SCAN usually makes a gap too narrow. HSE06 gives these bands a gap of 1.28 eV.", "The bands have a gap of 1.12 eV, against a gap of 1.14 eV without spin–orbit coupling.", "The sums count the calculated bands' states within 1.2 eV of the band edges, with BoltzTraP2's limit on the Fermi function's argument (fd._FD_XMAX) set to 60. For the second set, our script finds the mean squared velocity at each energy in bins of 0.005 meV, on up to eight randomly shifted k-meshes.", "BoltzTraP2 interpolated the bands from 512 k-points that symmetry leaves distinct, and misses further points near the edges by about 1 meV. The crystal's lattice planes lie up to 12.1 Å apart, so each k-point near a band edge was put on a line of 16 across the zone, at right angles to those planes. As a check, the sums were repeated with lines of half as many, and with a Fourier series that is smoother from one line to the next, each time with other random shifts. That changes the given tables of Seebeck coefficients and conductivities by 4% or less, with a coefficient's size taken as at least 86 μV/K and at most 500.", "The undoped values hang on the gap, and the coefficient above all on the assumption that electrons and holes have the same relaxation time. At 600 K the two sets disagree even in its sign, so the bands alone don't settle it. At 600 K they hold only for a perfect crystal, since a real one's defects can outnumber so few carriers. At 300 K so few carriers cross the gap that they aren't given."]}, "run_times": {"this_property": ["r²SCAN single point (20 atoms, 16 k-points): 22 s on 4 vCPUs (AMD EPYC).", "r²SCAN single point (20 atoms, 60 k-points): 16 s on 16 vCPUs (AMD EPYC).", "r²SCAN single point with band energies (20 atoms, 16 k-points, bands at 55 k-points): 30 s on 16 vCPUs (AMD EPYC).", "r²SCAN single point with band energies (20 atoms, 16 k-points, bands at 5 k-points): 26 s on 4 vCPUs (AMD EPYC).", "r²SCAN+SOC single point with band energies, 3 runs (20 atoms, 16 k-points): from 55 s (bands at 21 k-points) to 1.9 min (bands at 84 k-points) on 16 vCPUs (Intel Xeon), summing to 4.8 min.", "r²SCAN+SOC single point with band energies, 2 runs (20 atoms, 16 k-points, bands at 181 k-points): 5.9 to 8.6 min each on 16 vCPUs (Intel Xeon).", "BoltzTraP2, band interpolation and Boltzmann transport, 3 runs (20 atoms, 24 bands): from 18 s (262 irreducible k-points) to 21 s (512 irreducible k-points) on 4 vCPUs (AMD EPYC), summing to 58 s.", "Together these used 5.4 vCPU-hours."]}}